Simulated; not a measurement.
{"what": "the Al 2p and O 1s XPS lines at a defect", "defect": "a vacancy of O", "place": "1.9 Å into the amorphous Al₂O₃ from interface 1, bixbyite In₂O₃(001) under amorphous Al₂O₃", "stack": "amorphous Al₂O₃ on bixbyite In₂O₃(001)", "series": ["XPS lines: the O vacancy in a stack of amorphous Al₂O₃ on bixbyite In₂O₃(001), by its depth at interface 1, bixbyite In₂O₃(001) under amorphous Al₂O₃"], "model": "The clean cell has 230 atoms and is 10.2 × 10.2 Å in the plane. It repeats 15 Å of bixbyite In₂O₃ and 12 Å of amorphous Al₂O₃, with no vacuum. The periodic stack has 15 Å of bixbyite In₂O₃(001), at its own lattice, and 12 Å of amorphous Al₂O₃, with two abrupt interfaces and no hydrogen. The glass was melted and quenched between the crystal's faces, with springs to keep the crystal whole, on the learned potential NEP89, and then annealed on the learned potential PET-MAD, while a restraint kept the layers from polarising along the normal. This one was chosen from 8 that r²SCAN relaxed, by their energies, gaps, built-in fields and odd coordinations. r²SCAN aged it by keeping whichever of 140 local disturbances lowered it, and relaxed its atoms and its period. It is one model of many possible local structures. The disorder of so small a cell leaves a built-in field of about 0.5 V/nm in the film, in HSE06, which shifts its levels with depth.", "method": "XPS binding energies by ΔSCF in VASP 6.6.1, with plane waves to 420 eV and PAW potentials, in the screened hybrid HSE06, the meta-GGA r²SCAN and the GGA PBEsol, each self-consistent. A binding energy is the total energy with one core electron taken from one atom, less the ground state's, with the atoms held. The valence electrons relax about the hole. The hole is spherical and has no spin, and the other core electrons are frozen, so there are no multiplets, spin–orbit splittings, satellites or widths. The structures were relaxed beforehand in our DFT code's HSE06. The runs have the one k-point (¼, ¼, ¼). The electron leaves the cell, and the hole's periodic images are removed by this study's own solution of Komsa and Pasquarello's model, with the layers' calculated optical permittivities. That leaves a lone hole at its nearest interface, with the thick layer on each side going on for ever, and with any layer of under 8.5 Å between them as it is. No layer has free carriers. The defect has the lowest form that a search found near its site, from starts that were built by rule or proposed by learned potentials. It's named as it was built, and its bonds show what it became. Only a few of the added and near atoms have a hole. Most near ones were picked for a bond to an added atom or for the largest change of their potential in our DFT code, so they aren't typical. Each charge has the spin that a search for lower electronic states found in our DFT code, and keeps it with the hole. Of the charges that stayed at the defect, those given are up to three that HSE06 has lowest as the Fermi level crosses the upper half of the gap of bixbyite In₂O₃, with the one at its top, and the neutral one of a bare O vacancy. None under −4 was tried, and those over +4 only for some impurities and added protons. The defect's own images are removed by that model too, with static permittivities, and its cell is lined up with the clean stack at the far atoms. The PAW files are Al_GW, In_d and O. VASP's warning from BRMIX comes once, as a charged cell's run starts from neutral atoms' densities, and is harmless there. Where mixing didn't settle, a run went on by direct minimisation, and any error from FEXCP is that first try's.", "known_errors": "Against measurements, this study's HSE06 values (r²SCAN's at metals) were off on average by 0.32 eV (28.4%) in 55 shifts of atoms at interfaces or defects (with the right sign in 50 of the 51 of 0.3 eV or more), 0.33 eV (12.1%) in 16 shifts between layers (with the right sign in 16 of the 16 of 0.3 eV or more) and 0.42 eV (42% of a typical shift of 1 eV) in 38 lines counted from another element's or from a metal's Fermi level. Our marks are 25% with nine right signs in ten for each of the first two groups, and 0.5 eV for the third. By those, the first misses. Without GeO₂'s values, whose miss led us to change Ge's PAW file, the first group was 0.29 eV (26.6%) off, and the first misses. 49 more measured values have no calculated one. A measured peak's assignment to a bonding is itself often inferred, and some were measured on another shell, as Ga's and Ge's 3d. Of the shifts in the first two groups, O's 12 were 0.50 eV (32.1%) off. As a test of the frozen core, HSE06's shifts between gas molecules were set against all-electron ΔSCF in PySCF: Al 2p was, on average over 2 shifts, 0.15 eV (12%) off; O 1s was, on average over 15 shifts, 0.02 eV (1%) off. In r²SCAN, a cell of twice the area moved six shifts in three clean stacks by up to 0.04 eV (4% of a shift of 1 eV), and a 4 × 4 mesh of k-points by up to 0.01. A shift between two layers includes this model's interface dipole. Its error can only be judged from the band offsets, which have the functional's own error too. Over this study's defects the size checks average 0.02, 0.03 and 0.07 eV at charges 0, ±1 and ±2 (about 9, 3 and 6% of the initial-state changes), though far-reaching forms have none. At ±3 and ±4, where few have one, the correction for the defect's images averages 0.4 eV (25%). No higher charge has one, so those are the least sure. ", "notes": ["With the defect in charge +2, 11 bonds beyond the defect's own atoms have formed or broken, so the changes include a rearrangement of the stack.", "No value is given where the far atoms' levels don't move as a lone hole would move them, so that its images can't be removed. That is so in PBEsol for O184 in charge 0."], "conventions": "A shift is positive where the binding energy is higher, and counts from a layer's mean line in the clean stack: Al 2p from that of the amorphous Al₂O₃ and O 1s from that of the bixbyite In₂O₃. A mean line is that of the layer's regular inner atoms, with their mean initial state and the mean screening of up to three of them. A shift's initial-state part is that of the core's Kohn–Sham level in the ground state, and its final-state part is the rest, which comes from how the hole is screened. Each binding energy is calculated as a difference from the same line in a gas, and put on an absolute scale by the measured Al 2p at 79.33 eV in Al(C₅H₇O₂)₃ (as given in Schaaf, Lawrence Berkeley Laboratory preprint LBL-4176, 1975, on an old scale that is probably about 0.2 eV low) and O 1s at 539.9 eV in H₂O (as given in Huang, J. Chem. Theory Comput., 20, 7990, 2024). A shift uses no measured value. The valence edge of bixbyite In₂O₃ is its bulk's, at the layer's middle in the clean stack, in each functional's own bands, and a crystal's includes spin–orbit coupling. Its distance from this cell's last filled level is our DFT code's, with r²SCAN's for PBEsol. A measurement from the Fermi level is higher by that level's height over the edge. An IAO charge is an atom's charge in our DFT code's intrinsic atomic orbitals, in HSE06, without the hole. Atoms keep their numbers in the clean stack. A depth counts from the plane that divides two layers, which an interface's own atoms can lie on either side of. Interface 1 is bixbyite In₂O₃(001) under amorphous Al₂O₃. Interface 2 is bixbyite In₂O₃(001) over amorphous Al₂O₃. Added atoms follow the last. A change is an atom's binding energy with the defect, less its own in the clean stack. Places in Å count from the defect's centre, with z across the layers. In the model of the images the defect is three Gaussian charges of either sign, at that centre and 4 Å above and below it, which add up to its own and are fitted to the far atoms' levels. A size check is what a cell of twice the area, relaxed again, would add to a line's initial-state part, going by the potential at that atom in our DFT code's HSE06. The values don't include it.", "mean_lines_of_the_clean_stack": [{"line": "O 1s", "layer": "bixbyite In₂O₃", "inner_atoms": 36, "of_which_a_hole_counts_in_the_mean": 3, "shift_eV": "the zero", "O 1s binding energy from the valence edge of bixbyite In₂O₃, eV": {"HSE06": 527.18, "r²SCAN": 527.84, "PBEsol": 528.2}, "standard_deviation_of_their_initial_state_shifts_in_PBEsol_eV": 0.05, "slope_of_the_layer's_initial_state_shifts_along_z_in_PBEsol_eV_per_nm": -0.09, "part of the line that is screening by the other layers, in the continuum model, eV": 0.02}, {"line": "Al 2p", "layer": "amorphous Al₂O₃", "inner_atoms": 26, "of_which_a_hole_counts_in_the_mean": 3, "shift_eV": "the zero", "Al 2p binding energy from the valence edge of bixbyite In₂O₃, eV": {"HSE06": 71.86, "r²SCAN": 72.52, "PBEsol": 72.75}, "standard_deviation_of_their_initial_state_shifts_in_PBEsol_eV": 0.36, "slope_of_the_layer's_initial_state_shifts_along_z_in_PBEsol_eV_per_nm": -0.27, "part of the line that is screening by the other layers, in the continuum model, eV": -0.06}, {"line": "O 1s", "layer": "amorphous Al₂O₃", "inner_atoms": 31, "of_which_a_hole_counts_in_the_mean": 3, "shift_eV": {"HSE06": 1.03, "r²SCAN": 1.11, "PBEsol": 1.05}, "O 1s binding energy from the valence edge of bixbyite In₂O₃, eV": {"HSE06": 528.22, "r²SCAN": 528.95, "PBEsol": 529.25}, "standard_deviation_of_their_initial_state_shifts_in_PBEsol_eV": 0.43, "slope_of_the_layer's_initial_state_shifts_along_z_in_PBEsol_eV_per_nm": -0.27, "part of the line that is screening by the other layers, in the continuum model, eV": -0.06}], "the_same_atoms_in_the_clean_stack": [{"atom": "Al140", "place": "0.9 Å into the amorphous Al₂O₃ from interface 1", "bonds_angstrom": {"O227": 1.722, "O224": 1.758, "O205": 1.787, "O203": 1.794}, "iao_charge": 1.31, "Al 2p shift, eV": {"HSE06": -1.03, "r²SCAN": -1.04, "PBEsol": -0.97}, "parts_of_PBEsol's_shift_eV": {"initial_state": -0.83, "final_state": -0.14}}, {"atom": "O221", "place": "5.3 Å into the amorphous Al₂O₃ from interface 1", "bonds_angstrom": {"Al129": 1.752, "Al128": 1.822, "Al133": 1.895}, "bond_angles_degrees": [91, 98, 166], "iao_charge": -0.91, "O 1s shift, eV": {"HSE06": 0.66, "r²SCAN": 0.74, "PBEsol": 0.7}, "parts_of_PBEsol's_shift_eV": {"initial_state": -0.73, "final_state": 1.43}}, {"atom": "O184", "place": "4.6 Å into the amorphous Al₂O₃ from interface 1", "bonds_angstrom": {"Al136": 1.803, "Al125": 1.857, "Al164": 1.878}, "bond_angles_degrees": [112, 121, 123], "iao_charge": -0.89, "O 1s shift, eV": {"HSE06": 1.24, "r²SCAN": 1.32, "PBEsol": 1.25}, "parts_of_PBEsol's_shift_eV": {"initial_state": -0.17, "final_state": 1.42}}, {"atom": "O224", "place": "2.3 Å into the amorphous Al₂O₃ from interface 1", "bonds_angstrom": {"Al159": 1.735, "Al140": 1.758, "Al161": 1.852}, "bond_angles_degrees": [95, 121, 141], "iao_charge": -0.9, "O 1s shift, eV": {"HSE06": 0.94, "r²SCAN": 1.01, "PBEsol": 0.96}, "parts_of_PBEsol's_shift_eV": {"initial_state": -0.58, "final_state": 1.54}}], "with_the_defect": [{"charge": "+2", "net_spin_moment_mu_B": 0, "Fermi levels at which our DFT code's HSE06 has it lowest of the charges that stayed at the defect, in eV over the valence edge of bixbyite In₂O₃ where that layer comes nearest, in a gap of 2.6 eV": [0.0, 2.6], "place": "1.9 Å into the amorphous Al₂O₃ from interface 1", "new_bonds_angstrom": {"In41–O190": 2.5, "Al130–O219": 2.04, "Al140–O216": 1.81, "Al153–O215": 1.95, "Al164–O180": 2.05, "Al164–O196": 1.84, "Al164–O221": 1.95}, "broken_bonds_angstrom": {"In47–O219": 2.55, "In48–O206": 3.11, "Al125–O215": 2.52, "Al133–O196": 2.91, "Al148–O210": 2.54, "Al150–O165": 2.68, "Al150–O196": 3.23, "Al156–O180": 2.65, "Al164–O184": 3.51}, "atoms_with_a_hole": [{"atom": "Al140", "which": "2.5 Å from the defect's centre", "place": "0.7 Å into the amorphous Al₂O₃ from interface 1", "bonds_angstrom": {"O227": 1.706, "O224": 1.729, "O205": 1.802, "O216": 1.808}, "iao_charge": 1.3, "Al 2p shift, eV": {"HSE06": -0.35, "r²SCAN": -0.38, "PBEsol": -0.36}, "parts_of_PBEsol's_shift_eV": {"initial_state": -0.17, "final_state": -0.19}, "change_eV": {"HSE06": 0.68, "r²SCAN": 0.66, "PBEsol": 0.61}, "parts_of_PBEsol's_change_eV": {"initial_state": 0.65, "final_state": -0.04}}, {"atom": "O221", "which": "5.0 Å from the defect's centre", "place": "5.2 Å into the amorphous Al₂O₃ from interface 1", "bonds_angstrom": {"Al129": 1.861, "Al128": 1.893, "Al133": 1.919, "Al164": 1.949}, "iao_charge": -0.87, "O 1s shift, eV": {"HSE06": 2.26, "r²SCAN": 2.32, "PBEsol": 2.23}, "parts_of_PBEsol's_shift_eV": {"initial_state": 0.83, "final_state": 1.4}, "change_eV": {"HSE06": 1.6, "r²SCAN": 1.58, "PBEsol": 1.53}, "parts_of_PBEsol's_change_eV": {"initial_state": 1.56, "final_state": -0.03}}, {"atom": "O184", "which": "2.9 Å from the defect's centre", "place": "4.7 Å into the amorphous Al₂O₃ from interface 1", "bonds_angstrom": {"Al136": 1.697, "Al125": 1.717}, "bond_angles_degrees": [132], "iao_charge": -0.95, "O 1s shift, eV": {"HSE06": -0.05, "r²SCAN": 0.05, "PBEsol": 0.0}, "parts_of_PBEsol's_shift_eV": {"initial_state": -1.4, "final_state": 1.4}, "change_eV": {"HSE06": -1.29, "r²SCAN": -1.27, "PBEsol": -1.25}, "parts_of_PBEsol's_change_eV": {"initial_state": -1.22, "final_state": -0.03}}, {"atom": "O224", "which": "2.1 Å from the defect's centre", "place": "2.4 Å into the amorphous Al₂O₃ from interface 1", "bonds_angstrom": {"Al140": 1.729, "Al159": 1.776, "Al161": 1.941}, "bond_angles_degrees": [96, 114, 127], "iao_charge": -0.9, "O 1s shift, eV": {"HSE06": 1.62, "r²SCAN": 1.66, "PBEsol": 1.57}, "parts_of_PBEsol's_shift_eV": {"initial_state": 0.14, "final_state": 1.43}, "change_eV": {"HSE06": 0.67, "r²SCAN": 0.66, "PBEsol": 0.61}, "parts_of_PBEsol's_change_eV": {"initial_state": 0.72, "final_state": -0.11}}], "near_atoms_angstrom": {"O206": [1.37, -0.3, -1.33], "Al143": [0.95, 1.39, -0.96], "O224": [-1.57, -1.23, 0.51], "Al140": [-1.62, -1.53, -1.19], "O113": [-0.55, 2.03, -1.63], "Al156": [2.02, -1.71, -0.41], "O120": [1.68, 2.02, 0.55], "O199": [2.4, -0.97, 1.12], "O184": [0.59, 0.51, 2.79], "O227": [-2.23, -0.23, -2.1], "O171": [0.95, -2.98, 0.38], "O205": [-0.3, -2.38, -2.07], "Al159": [-1.08, -2.64, 1.47], "Al136": [1.77, 1.64, 2.35], "Al161": [-3.06, -0.73, 1.65], "O201": [-2.32, 0.51, 2.74], "O115": [-3.49, 0.82, 0.6], "Al164": [1.9, -2.66, 2.03], "O221": [3.21, -1.92, 3.27]}, "PBEsol's initial-state changes of the near atoms' lines, with no hole, eV": {"O206 1s": 1.06, "Al143 2p": 0.63, "O224 1s": 0.72, "Al140 2p": 0.65, "O113 1s": 0.33, "Al156 2p": 0.46, "O120 1s": 0.81, "O199 1s": 0.34, "O184 1s": -1.22, "O227 1s": 0.64, "O171 1s": 1.26, "O205 1s": 1.15, "Al159 2p": 0.57, "Al136 2p": -0.11, "Al161 2p": 0.88, "O201 1s": 0.7, "O115 1s": 0.5, "Al164 2p": 0.29}}, {"charge": "0", "net_spin_moment_mu_B": 0, "Fermi levels at which our DFT code's HSE06 has it lowest of the charges that stayed at the defect, in eV over the valence edge of bixbyite In₂O₃ where that layer comes nearest, in a gap of 2.6 eV": "none", "place": "1.9 Å into the amorphous Al₂O₃ from interface 1", "new_bonds_angstrom": {"Al140–Al143": 2.69, "Al164–O221": 1.91}, "broken_bonds_angstrom": {"O113–Al143": 2.32, "Al148–O165": 2.48}, "atoms_with_a_hole": [{"atom": "Al140", "which": "1.5 Å from the defect's centre", "place": "0.9 Å into the amorphous Al₂O₃ from interface 1", "bonds_angstrom": {"O227": 1.744, "O224": 1.796, "O205": 1.812, "Al143": 2.694}, "iao_charge": 0.96, "Al 2p shift, eV": {"HSE06": -1.98, "r²SCAN": -2.0, "PBEsol": -1.74}, "parts_of_PBEsol's_shift_eV": {"initial_state": -0.88, "final_state": -0.86}, "change_eV": {"HSE06": -0.95, "r²SCAN": -0.97, "PBEsol": -0.77}, "parts_of_PBEsol's_change_eV": {"initial_state": -0.06, "final_state": -0.71}, "size_check_eV": 0.02}, {"atom": "O221", "which": "4.6 Å from the defect's centre", "place": "5.1 Å into the amorphous Al₂O₃ from interface 1", "bonds_angstrom": {"Al129": 1.854, "Al164": 1.912, "Al128": 1.952, "Al133": 2.109}, "iao_charge": -0.86, "O 1s shift, eV": {"HSE06": 1.55, "r²SCAN": 1.63, "PBEsol": 1.55}, "parts_of_PBEsol's_shift_eV": {"initial_state": 0.35, "final_state": 1.2}, "change_eV": {"HSE06": 0.89, "r²SCAN": 0.89, "PBEsol": 0.85}, "parts_of_PBEsol's_change_eV": {"initial_state": 1.08, "final_state": -0.23}, "size_check_eV": -0.04}, {"atom": "O184", "which": "2.8 Å from the defect's centre", "place": "4.6 Å into the amorphous Al₂O₃ from interface 1", "bonds_angstrom": {"Al136": 1.818, "Al125": 1.881, "Al164": 1.932}, "bond_angles_degrees": [114, 117, 129], "iao_charge": -0.88, "O 1s shift, eV": {"HSE06": 1.2, "r²SCAN": 1.28}, "change_eV": {"HSE06": -0.04, "r²SCAN": -0.03}, "size_check_eV": -0.01}, {"atom": "O224", "which": "2.2 Å from the defect's centre", "place": "2.4 Å into the amorphous Al₂O₃ from interface 1", "bonds_angstrom": {"Al159": 1.73, "Al140": 1.796, "Al161": 1.903}, "bond_angles_degrees": [93, 126, 141], "iao_charge": -0.89, "O 1s shift, eV": {"HSE06": 0.73, "r²SCAN": 0.81, "PBEsol": 0.79}, "parts_of_PBEsol's_shift_eV": {"initial_state": -0.39, "final_state": 1.18}, "change_eV": {"HSE06": -0.21, "r²SCAN": -0.19, "PBEsol": -0.17}, "parts_of_PBEsol's_change_eV": {"initial_state": 0.19, "final_state": -0.36}, "size_check_eV": -0.04}], "near_atoms_angstrom": {"Al140": [-0.95, -0.68, -0.99], "Al143": [1.01, 1.16, -0.87], "O224": [-1.77, -1.24, 0.51], "O206": [2.24, -0.25, -1.46], "O120": [1.62, 2.1, 0.6], "Al164": [1.3, -1.39, 2.03], "O205": [-0.19, -1.99, -1.98], "O184": [0.69, 0.31, 2.73], "O199": [2.59, -0.5, 1.06], "O171": [1.24, -2.55, 0.47], "O227": [-2.19, -0.01, -2.02], "O113": [-0.56, 2.52, -1.92], "Al156": [2.71, -1.7, -0.31], "Al159": [-1.35, -2.64, 1.44], "Al136": [1.78, 1.7, 2.32], "O225": [-0.12, -2.29, 2.69], "O201": [-2.31, 0.34, 2.72], "O221": [2.79, -1.7, 3.18]}, "PBEsol's initial-state changes of the near atoms' lines, with no hole, eV": {"Al140 2p": -0.06, "Al143 2p": -0.1, "O224 1s": 0.19, "O206 1s": -0.01, "O120 1s": 0.03, "Al164 2p": 0.22, "O205 1s": -0.01, "O184 1s": 0.23, "O199 1s": -0.01, "O171 1s": 0.46, "O227 1s": -0.09, "O113 1s": -0.4, "Al156 2p": -0.01, "Al159 2p": 0.23, "Al136 2p": 0.13, "O225 1s": 0.04, "O201 1s": 0.06}}], "agreement_of_the_functionals_on_the_changes": {"margin": 0.1, "all methods": {"on_each_atom's_sign": {"agree": 7, "disagree": 0, "too_close_to_tell": 1}, "on_each_pair's_order": {"agree": 27, "disagree": 0, "too_close_to_tell": 1}}, "r²SCAN against HSE06": {"on_each_atom's_sign": {"agree": 7, "disagree": 0, "too_close_to_tell": 1}, "on_each_pair's_order": {"agree": 27, "disagree": 0, "too_close_to_tell": 1}, "mean_difference": -0.0025, "mean_absolute_difference_as_percent_of_the_mean_size": 1.9, "mean_absolute_difference_in_changes_between_atoms_as_percent_of_their_mean_size": 1.8}, "PBEsol against HSE06": {"on_each_atom's_sign": {"agree": 7, "disagree": 0}, "on_each_pair's_order": {"agree": 20, "disagree": 0, "too_close_to_tell": 1}, "mean_difference": 0.00286, "mean_absolute_difference_as_percent_of_the_mean_size": 7.9, "mean_absolute_difference_in_changes_between_atoms_as_percent_of_their_mean_size": 8.1}}, "median minutes for one hole on 32 CPUs, with each functional starting from the last one's orbitals": {"PBEsol": 3.1, "r²SCAN": 4.3, "HSE06": 23.6}, "run_times": ["single points of the ground state in VASP, in PBEsol, then r²SCAN, then HSE06, 3 runs (229 to 230 atoms): 1,845 to 2,770 s each on 32 vCPUs (AMD EPYC, Intel Xeon).", "single points with a core hole in VASP, in PBEsol, then r²SCAN, then HSE06, 21 runs (229 to 230 atoms): 1,158 to 2,596 s each on 32 vCPUs (AMD EPYC, Intel Xeon)."]}